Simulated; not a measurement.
{"formula": "Sr2VO3(PO4)", "space_group": "Cm", "property": "second-order optical susceptibility", "method": {"name": "r²SCAN perturbation theory to third order, for the electrons at low frequency with the ions held", "program": "The DFT code, with our own scripts for the figures over directions", "known_error": "In our tests on 17 crystals with gaps over 1.5 eV in r²SCAN, a main entry was typically 15% from the one measured with infrared light and at worst 3 times it, in NaNO₂, and small entries were far rougher."}, "notes": ["The response has local fields but no excitons, and keeps r²SCAN's own gap, which is about 3.7 eV on its k-mesh, though a mesh can miss the band edges.", "d is half of χ⁽²⁾, in Voigt's notation with x along a, y along b and z normal to both. Symmetry, and Kleinman's at low frequency, gives the entries that aren't listed, and all change sign in the inverted crystal.", "A powder's d is Kurtz and Perry's root mean square over orientations, which ignores phase matching. The largest d is a size, without its sign.", "Miller's ratio is the powder's d over the cube of the mean linear susceptibility.", "The remaining notes are on the crystal's structure and ground state.", "In our tests on thirteen oxides of pentavalent V, the gap in r²SCAN was from 13% narrower than the measured one to 30% wider, and more often wider."], "structure": {"cell": {"a": 7.415, "b": 9.676, "c": 4.862, "beta": 100.67}, "sites": [["Sr", "4b", 0, 0.1964, 0], ["V", "2a", 0.2993, 0, 0.5773], ["P", "2a", 0.7253, 0, 0.412], ["O", "2a", 0.1497, 0, 0.2742], ["O", "2a", 0.5287, 0, 0.5021], ["O", "2a", 0.8671, 0, 0.6824], ["O", "4b", 0.2346, 0.3686, 0.2395], ["O", "4b", 0.267, 0.1428, 0.7602]], "relaxed_in": "r²SCAN", "starting_structure": "a calculated one from the Open Quantum Materials Database"}, "values": {"powder_d_pm_per_V": 4.26, "largest_d_with_pump_and_harmonic_polarised_alike_pm_per_V": 10.1, "light_polarised_for_that_d": "at θ = 78° from z and φ = 180° from x", "d_pm_per_V": {"d11": 9.38, "d31": -2.11, "d33": -0.46, "d32": 0.42, "d13": 0.23, "d12": -0.04}, "refractive_indices_for_light_polarised": {"along b": 1.7, "at θ = 2° from z and φ = 180° from x": 1.703, "at θ = 88° from z and φ = 0° from x": 1.739}, "miller_ratio_pm_per_V": 0.585}, "ground_state": {"method": "r²SCAN", "program": "dft", "energy_above_hull_meV_per_atom": 37, "magnetic_order": "none"}, "run_times": {"this_property": ["r²SCAN DFPT Raman tensors and χ⁽²⁾ with their ground state (11 atoms, 36 k-points, further k-points of its own for the field's response): 55 s on 16 vCPUs (Intel Xeon)."]}}